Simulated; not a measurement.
{"formula": "Cu5Zn2Si", "space_group": "I4/mmm", "property": "optical response and colour of a metal", "method": {"name": "r²SCAN", "program": "dft", "known_error": "In our tests on 21 metals, its reflectance near 633 nm missed the measured one by 4 percentage points in the median, but by 19 to 28 in copper, TiN and AuAl₂, and in an earlier test by 38 in VN."}, "notes": ["The spectrum is that of independent particles, without local fields or spin–orbit coupling. The free electrons' damping isn't calculated, but taken as 0.1 eV. The transitions between bands are smeared by 0.1 eV, and their lifetimes, which would smooth peaks and dips, are left out.", "A reflectance is a flat surface's at normal incidence, and the colour is that of its mirror reflection in daylight. They and ε are means over polarisations. The film is free-standing and has that mean ε, and the sunlight is AM1.5G. The sphere is far smaller than the wavelength, and a value for a range is a mean over photon energy.", "r²SCAN puts the filled d bands of Cu too high, so any transitions from them begin too low, in a true metal by some tenths of an eV.", "The lowest plasmon is taken as the first energy at which ε₁ rises through zero with an ε₂ under 2, or under 5 if that zero is sharp. The strongest peak of energy loss can lie far higher. Over 8 eV ε₁ often grazes zero, so the plasmon can be many eV wide, and another zero could have counted. Its energy hasn't been tested against measurement."], "values": {"unscreened_plasma_energy_of_free_electrons_eV": 8.06, "least_unscreened_plasma_energy_over_polarisations_eV": 7.99, "polarisation_of_plasmon_and_onset": "none, as they are those of the mean ε", "lowest_plasmon_eV": 15.4, "interband_onset_eV": null, "reflectance_percent": {"450 nm": 54, "550 nm": 66, "633 nm": 64, "650 nm": 66}, "permittivity_at_633_nm": {"ε1": -9.1, "ε2": 12}, "interband_ε2": {"0.5 eV": 52, "0.75 eV": 19, "1 eV": 13, "1.25 eV": 12, "1.5 eV": 9.9, "2 eV": 12, "3 eV": 9.4, "5 eV": 6.9}, "plasmonic_quality_−ε1/ε2_at_633_nm": 0.73, "colour_CIELAB": {"L*": 84, "a*": -4, "b*": 9, "C*": 9}, "sunlight_absorbed_by_an_opaque_piece_percent": 25, "daylight_through_a_10_nm_film_percent": 30, "width_of_hyperbolic_range_eV": 0.0, "absorption_of_a_small_sphere_in_water_um2_per_um3": {"400 to 700 nm": 22, "700 to 1350 nm": 3.0}, "mean_interband_ε2_from_800_to_2500_nm": 17}, "structure": {"cell": {"a": 3.744, "c": 13.73}, "sites": [["Cu", "2a", 0, 0, 0], ["Cu", "8g", 0, 0.5, 0.1205], ["Zn", "4e", 0, 0, 0.2472], ["Si", "2b", 0, 0, 0.5]], "relaxed_in": "r²SCAN", "starting_structure": "a calculated one from the Alexandria database"}, "ground_state": {"method": "r²SCAN", "program": "dft", "energy_above_hull_meV_per_atom": 27, "magnetic_order": "none"}, "notes_on_the_results": {"notes": ["The DFT code found the electrons' ground state again for the spectrum, with its own PAW datasets, at the structure that an earlier build had relaxed. The spectrum's ε₁ includes, at each photon energy, the part from the empty bands above those that are summed, and from the atoms' cores where their datasets allow that.", "The free electrons' plasma energy is 8.06 eV (8.1 across c and 8.0 along c). With the transitions between bands, the lowest plasmon lies at 15.40 eV, where the mean ε₁ rises through zero and ε₂, with the free electrons' part, is 1.1.", "Up to 8 eV, the mean ε₂ of the transitions between bands has a local peak of 14 at 2.1 eV. It is already over 1 at 0.3 eV, the lowest energy that is looked at, so no onset is given. A clear window, in which it stays under 1 just above the plasmon, is looked for only where the plasmon lies under 5 eV.", "At 633 nm, by axis, ε is −6.3 + 12i across c and −15 + 12i along c. Depending on the polarisation, it reflects 59% across c and 74% along c, a contrast of 15 points.", "The absorption of a small sphere of it in water has no strong, clear peak between 0.5 and 5 eV, but rises to 76 μm² per μm³ by 5 eV. The sphere's plasmon needs ε₁ near −3.5 and a small ε₂."]}, "run_times": {"this_property": ["r²SCAN single point with independent-particle optics (8 atoms, 800 k-points, 33 empty bands, k·p interpolation between 400 of the k-points): 28 s on 16 vCPUs (Intel Xeon)."]}}